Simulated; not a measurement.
{"formula": "Ba2AlTaS6", "space_group": "R-3m", "property": "band gap under pressure", "method": {"name": "r²SCAN, from cells of slightly less and more volume with the shape and atoms relaxed, at 0 K", "program": "dft", "known_error": "In our tests of r²SCAN on nine mostly stiff crystals without moments, the gap's dE/d ln V was on average 1.0 eV from the measured one and its dE/dP 7 meV per GPa, though a soft crystal's error per GPa can be many times that."}, "notes": ["The slopes leave out spin–orbit coupling, which can change them."], "caution": "Some of these results are doubtful; see the notes after them.", "values": {"gap_slope_with_pressure_meV_per_GPa": -30.8, "gap_slope_with_log_volume_eV": 1.91, "least_direct_gap_slope_with_log_volume_eV": 1.91, "hydrostatic_bulk_modulus_GPa": 61.8}, "structure": {"cell": {"a": 6.841, "c": 34.133}, "sites": [["Ba", "6c", 0, 0, 0.1237], ["Ba", "6c", 0, 0, 0.2923], ["Al", "3a", 0, 0, 0], ["Al", "3b", 0, 0, 0.5], ["Ta", "6c", 0, 0, 0.414], ["S", "18h", 0.163, 0.837, 0.4579], ["S", "18h", 0.1642, 0.8358, 0.0405]], "relaxed_in": "r²SCAN", "starting_structure": "a calculated one from the Alexandria database"}, "ground_state": {"method": "r²SCAN", "program": "dft", "energy_above_hull_meV_per_atom": 88, "band_gap_eV": 0.74, "band_gap_with_spin_orbit_eV": 0.73, "magnetic_order": "none"}, "notes_on_the_results": {"notes": ["With 2% less and more volume (steps of 0.02 in ln V), and the shape and atoms relaxed, the pressure changes by +1.30 and −1.17 GPa, which is a bulk modulus of 61.8 GPa. Each 1% of volume changes a by 0.35% and c by 0.30%.", "The r²SCAN gap changes by −39 meV when squeezed and by +37 meV when stretched, so dE/d ln V is 1.91 eV and dE/dP is −30.8 meV per GPa.", "The gap stays direct, so the least direct gap has nearly the same slope.", "A small strain leads to a lower energy, so the structure may be unstable, and these results are for it with its symmetry kept.", "The remaining notes are on the crystal's structure and ground state.", "At its size, the gap in r²SCAN is typically 20 to 40% too narrow, by our tests, and can be under half the real one."]}, "run_times": {"this_property": ["r²SCAN relaxation in a fixed cell, 5 runs (20 atoms, 108 k-points): from 14 s (2 steps) to 25 s (6 steps) on 16 vCPUs (AMD EPYC), summing to 99 s.", "r²SCAN single point with band energies, 3 runs (20 atoms, bands at 26 k-points): from 9 s (64 k-points) to 15 s (50 k-points) on 16 vCPUs (AMD EPYC), summing to 33 s.", "Together these used 35 vCPU-minutes."]}}